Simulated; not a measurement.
{"formula": "CuInMo2O8", "space_group": "C2/c", "property": "lattice thermal conductivity", "of": {"temperature_K": 600}, "method": {"name": "the phonons' Boltzmann equation with three-phonon, four-phonon and isotope scattering, and wave-like tunnelling between branches, on forces from r²SCAN", "program": "The DFT code, phono3py 4.13 and FourPhonon 1.3, with our own scripts for the force constants", "known_error": "In our test of r²SCAN near 300 K on 7 crystals with such strongly damped phonons, it was typically a factor of 1.4 from the measured value, and mostly too low."}, "notes": ["The conductivity is a mean over directions, for the perfect lattice as it is at 0 K, whether or not that survives to this temperature.", "The force constants were fitted to the forces in 70 randomly displaced supercells, with Born charges found by perturbation theory with r²SCAN.", "The strongest bonds set the cubic forces' share, which says little of a loosely held atom.", "The carriers' medians are weighted by the heat that each mode carries, and that of the free path needn't be the product of the other two. These medians follow whichever modes still carry the heat, so more scattering can raise them.", "The carriers' speed along a direction is only its part that way, and the figures that name no direction are of the mean.", "Branches are counted from the lowest at each wavevector.", "The phonons' mesh has 270 wavevectors, and a listed mode's share of the heat is that of all its equivalent wavevectors together. The modes nearest Γ also stand for the longer waves that the mesh misses, so their shares, and those of the lowest frequencies, depend on the mesh. The four-phonon rates are sampled at random, so the lifetime and share of a mode that is scattered mostly that way can be far off.", "Tunnelling between branches is in the conductivity, and is left out of the shares of the heat and of the medians.", "Wavevectors q are in the reciprocal axes of the conventional cell. After ≡ comes the shortest equivalent one.", "The remaining notes are on the crystal's structure and ground state.", "r²SCAN puts Cu's and Ag's filled d levels too high, so such a compound's gap is typically 0.8 to 1.5 eV too narrow, and can close."], "caution": "Some of these results are doubtful; see the notes after them.", "values": {"conductivity_W_per_m_K": 1.9, "conductivity_by_axis_W_per_m_K": {"a": 1.7, "b": 1.2, "c": 2.7}, "isotopically_pure_conductivity_W_per_m_K": 1.9, "conductivity_in_100_nm_grains_W_per_m_K": 1.8, "conductivity_by_axis_within_one_100_nm_grain_W_per_m_K": {"a": 1.6, "b": 1.1, "c": 2.5}, "frequency_below_which_heat_is_carried_in_100_nm_grains_cm-1": {"50%": 70, "90%": 331}, "percent_of_heat_by_the_lowest_three_branches_in_100_nm_grains": 57, "lattice_thermal_diffusivity_mm2_per_s": 0.57, "isochoric_heat_capacity_MJ_per_m3_K": 3.34, "heat_carriers": {"median_free_path_nm": 5.4, "median_speed_km_per_s": 2.5, "median_lifetime_ps": 2.0, "percent_of_heat_capacity_that_carries_half_the_heat": 1.2}, "heat_carriers_along_the_best_direction": {"median_speed_km_per_s": 2.0, "median_lifetime_ps": 1.9, "percent_of_heat_capacity_that_carries_half_the_heat": 0.97}, "heat_carriers_along_the_worst_direction": {"median_speed_km_per_s": 1.8, "median_lifetime_ps": 2.8, "percent_of_heat_capacity_that_carries_half_the_heat": 0.26}, "frequency_below_which_heat_is_carried_cm-1": {"50%": 65, "90%": 306}, "percent_of_heat_by_frequency_cm-1": {"0 to 100": 68, "100 to 200": 15, "200 to 300": 6, "300 to 400": 3, "400 to 500": 1, "500 to 600": 1, "over 600": 5}, "percent_of_heat_by_branch": {"1": 22, "2": 25, "3": 14, "4": 4, "5": 3, "6": 2, "7 to 72": 30}, "modes_that_carry_the_most_heat": [{"branch": 3, "at": "q = (0, 0, 1/9)", "equivalent_wavevectors": 2, "frequency_cm-1": 49, "speed_km_per_s": 6.2, "lifetime_ps": 6.1, "percent_of_heat": 3.7}, {"branch": 1, "at": "q = (1/5, 1/3, 0)", "equivalent_wavevectors": 4, "frequency_cm-1": 31, "speed_km_per_s": 2.6, "lifetime_ps": 12, "percent_of_heat": 2.7}, {"branch": 2, "at": "q = (1/5, 0, 0)", "equivalent_wavevectors": 2, "frequency_cm-1": 22, "speed_km_per_s": 3.3, "lifetime_ps": 12, "percent_of_heat": 1.7}, {"branch": 3, "at": "q = (1/5, 0, −1/9)", "equivalent_wavevectors": 2, "frequency_cm-1": 60, "speed_km_per_s": 5.3, "lifetime_ps": 4.5, "percent_of_heat": 1.7}, {"branch": 2, "at": "q = (0, 0, 1/9)", "equivalent_wavevectors": 2, "frequency_cm-1": 24, "speed_km_per_s": 3.2, "lifetime_ps": 11, "percent_of_heat": 1.7}, {"branch": 1, "at": "q = (0, 0, 1/9)", "equivalent_wavevectors": 2, "frequency_cm-1": 23, "speed_km_per_s": 3.2, "lifetime_ps": 10, "percent_of_heat": 1.6}, {"branch": 2, "at": "q = (1/5, 1/3, 0)", "equivalent_wavevectors": 4, "frequency_cm-1": 38, "speed_km_per_s": 3.0, "lifetime_ps": 5.2, "percent_of_heat": 1.5}, {"branch": 2, "at": "q = (1/5, 0, −1/9)", "equivalent_wavevectors": 2, "frequency_cm-1": 32, "speed_km_per_s": 2.9, "lifetime_ps": 13, "percent_of_heat": 1.5}], "heat_capacity_weighted_anharmonic_linewidth_percent_of_frequency": 6.1, "cubic_forces_at_classical_thermal_displacements_percent_of_harmonic": 21, "four_phonon_percent_of_heat_carrying_phonons_scattering": 21, "tunnelling_percent_of_conductivity": 36}, "structure": {"cell": {"a": 9.552, "b": 11.612, "c": 4.94, "beta": 91.05}, "sites": [["Cu", "4e", 0, 0.1559, 0.25], ["In", "4e", 0, 0.6571, 0.25], ["Mo", "8f", 0.2398, 0.0915, 0.7515], ["O", "8f", 0.1175, 0.1883, 0.5927], ["O", "8f", 0.1299, 0.3152, 0.1018], ["O", "8f", 0.1456, 0.4489, 0.5556], ["O", "8f", 0.1397, 0.0518, 0.0567]], "relaxed_in": "r²SCAN", "starting_structure": "a measured one from the Crystallography Open Database"}, "ground_state": {"method": "r²SCAN", "program": "dft", "energy_above_hull_meV_per_atom": 0, "magnetic_order": "none"}, "notes_on_the_results": {"notes": ["The conductivity would be 20% higher without four-phonon scattering, and unchanged in the relaxation-time approximation.", "Our own correction for the longest sound waves, which phono3py's mesh samples poorly, gives 8% of the conductivity.", "The grains' walls are taken to scatter every phonon. The conductivity in grains includes 0.68 W/(m K) of tunnelling, which was calculated again with the walls' scattering added to the modes' widths. The values by axis within one grain include tunnelling.", "Tunnelling isn't calculated again for the mean values without four-phonon scattering and with one isotope of each element, but is held at 0.68 W/(m K).", "By the fitted force constants, the lowest optical mode at Γ is 71 cm⁻¹, with 40% of its kinetic energy on In, 31% on Cu and 20% on Mo; and the lowest mode of the waves that double the cell, at the zone-boundary point q = (1, 0, 0) ≡ (0, 1, 0), is 48 cm⁻¹, with 46% of its kinetic energy on Mo, 28% on In, 13% on Cu and 13% on O. A mode can be low because its atoms are heavy, so these shares needn't show which atom is held most loosely.", "At 600 K its phonons are strongly damped. Heat then also shifts their frequencies, which is left out, and can change the value by a third or more.", "A separate calculation of its harmonic spectrum, by frozen waves, found no imaginary mode at its own wavevectors."]}, "run_times": {"this_property": ["Drawing of randomly displaced supercells: 3 s on 4 vCPUs (Intel Xeon).", "r²SCAN single point, 74 runs: from 16 s (72 atoms, 2×2×2 k-mesh) to 77 s (120 atoms, 12 k-points) on 16 vCPUs, summing to 42 min.", "r²SCAN DFPT permittivity and Born charges with their ground state (24 atoms, 144 k-points, further k-points of its own for the field's response): 2.5 min on 16 vCPUs (AMD EPYC).", "phono3py and FourPhonon, phonon Boltzmann transport with three-phonon scattering and randomly sampled four-phonon processes, after a fit of force constants to given forces (24 atoms, 270 three-phonon q-points): 9.6 min on 16 vCPUs (AMD EPYC).", "Together these used 14 vCPU-hours."]}}